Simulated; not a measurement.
{"material": "amorphous Zn₇₇Sn₂₃ oxide", "nominal_atomic_percent": {"O": 55.16, "Sn": 10.31, "Zn": 34.53}, "how_its_cells_were_made": "The learned potential PET-MAD-S 1.6 cooled 6 melts of about 99 atoms (starting temperature 3300 to 3500 K) at 72 to 77 K/ps, with its pressure corrected to DFT's, to 45% of their starting temperature, and then to 300 K in a few ps. VASP, in r²SCAN+rVV10 without spin, then relaxed each glass's atoms and volume at 0 K. Springs kept the hot anions from pairing. So fast a quench leaves more disorder than a real glass has, and the composition may really crystallise or unmix.", "cell": "Number 2 of 6. One cell's values scatter about the glass's.", "atoms_in_the_cell": {"O": 54, "Sn": 10, "Zn": 34}, "structure": {"method": "A learned potential's quench, last relaxed in r²SCAN+rVV10 by our DFT code.", "cubic_cell_side_angstrom": 10.681, "positions_angstrom": {"O": [[10.41, 6.86, 4.96], [6.08, 9.36, 9.89], [5.39, 8.21, 3.88], [4.32, 2.13, 2.15], [3.5, 1.04, 9.93], [7.04, 7.06, 1.02], [6.05, 4.95, 2.6], [3.29, 4.91, 3.51], [9.35, 9.4, 7.57], [1.46, 2.68, 0.99], [10.36, 5.66, 8.46], [2.89, 3.51, 6.69], [7.08, 4.79, 10.43], [4.46, 4.28, 0.1], [9.85, 1.0, 0.29], [6.04, 9.16, 6.63], [9.74, 1.36, 3.89], [5.36, 3.1, 5.17], [5.83, 5.74, 5.98], [0.82, 9.54, 5.28], [5.37, 6.6, 8.73], [1.17, 8.23, 0.7], [9.93, 8.94, 2.36], [9.75, 5.49, 1.07], [1.99, 5.72, 5.98], [4.92, 1.08, 7.55], [2.57, 5.68, 8.82], [3.45, 8.06, 6.33], [9.39, 8.4, 10.27], [0.93, 8.09, 7.6], [8.21, 6.0, 3.5], [0.82, 10.49, 9.4], [8.25, 3.1, 1.86], [2.36, 2.12, 4.2], [1.56, 3.11, 8.94], [2.49, 0.03, 7.37], [4.23, 10.14, 1.69], [2.24, 7.94, 3.6], [6.08, 3.75, 7.92], [0.01, 1.37, 7.13], [6.37, 1.6, 10.57], [7.91, 1.22, 6.35], [1.3, 0.13, 1.97], [8.33, 3.64, 4.97], [6.35, 1.07, 3.61], [3.33, 8.35, 9.55], [0.18, 3.83, 6.05], [7.89, 7.06, 7.89], [1.93, 5.55, 0.91], [4.36, 7.05, 1.27], [4.22, 10.53, 4.69], [8.1, 9.36, 4.58], [7.62, 10.44, 1.57], [0.43, 4.01, 3.45]], "Sn": [[5.5, 6.04, 10.62], [1.52, 7.64, 5.58], [9.57, 2.2, 5.78], [4.37, 1.73, 4.11], [9.74, 7.55, 8.36], [1.99, 4.02, 4.77], [1.23, 4.68, 7.66], [0.54, 10.16, 7.25], [7.91, 5.06, 1.61], [0.04, 9.88, 0.5]], "Zn": [[0.93, 9.49, 3.35], [4.47, 8.85, 0.34], [5.81, 0.68, 1.63], [3.02, 1.89, 7.92], [5.37, 0.47, 9.34], [5.93, 6.95, 2.67], [4.35, 4.05, 2.1], [5.94, 3.27, 9.81], [6.67, 4.76, 4.53], [8.8, 10.44, 3.12], [3.74, 9.17, 3.3], [7.81, 2.33, 3.54], [2.71, 10.09, 9.26], [7.9, 9.96, 6.47], [4.61, 4.33, 6.61], [7.6, 8.9, 0.4], [3.56, 7.14, 8.01], [6.89, 5.47, 7.77], [0.58, 1.85, 9.98], [4.18, 10.08, 6.61], [8.13, 1.56, 0.63], [6.32, 2.15, 6.76], [2.72, 6.45, 2.41], [2.93, 1.1, 1.12], [6.24, 9.91, 4.35], [5.25, 7.52, 5.68], [6.44, 8.3, 8.33], [0.75, 1.9, 2.82], [10.25, 7.25, 1.2], [2.56, 4.07, 10.39], [2.03, 6.98, 10.23], [0.53, 4.35, 1.54], [9.76, 5.06, 4.51], [8.95, 7.74, 4.1]]}}, "density": {"method": "The volume that VASP's r²SCAN+rVV10 gave after the learned potential's quench.", "known_error": "It was 4% from the measured density (root mean square) in 45 oxide glasses and dense films.", "g_per_cm3": 5.82}, "thermal_conductivity": {"method": "Calculated by the harmonic theory of Allen and Feldman, in r²SCAN+rVV10 without spin, by our plane-wave PAW DFT code. That relaxed the cell's atoms again at its volume, to 0.003 eV/Å, and found its force constants by perturbation theory, at 500 eV and Γ. They were interpolated to 4×4×4 wavevectors, with the long-ranged forces of the Born charges. A mode's diffusivity sums its couplings to the others by the heat flux, and we gave that sum's delta function a Gaussian's standard deviation of 0.98 meV, which is four spacings of the lower half of the modes. The modes have Bose–Einstein statistics, and the structure is frozen at every temperature. Anharmonicity, the long free paths of sound waves, any electrons' heat and a film's interfaces are left out.", "known_error": "It usually reads low, and it failed its check on films. For about 55 bulk oxide glasses at room temperature, it gave a median 0.8 of the measured value, and 0.65 to 1.1 for eight in ten. About a quarter of those were measured as diffusivities, which we multiplied by our own heat capacities. For 19 oxide and nitride films the median was 0.8 too, but that range was 0.5 to 1.6, and it predicted the changes between one laboratory's films no better than assuming none. In–Zn and In–Ga–Zn oxides read 0.45 to 0.75, and no oxide of Hf or Zr could be checked. Other temperatures are nearly unchecked, and the cold values can be much lower still, as Si₃N₄'s was at 100 K.", "at_300_k_w_per_m_k": 0.776, "along_x_y_and_z_at_300_k_w_per_m_k": [0.765, 0.862, 0.701], "by_temperature_w_per_m_k": {"100 K": 0.455, "150 K": 0.588, "200 K": 0.676, "250 K": 0.736, "300 K": 0.776, "400 K": 0.824, "500 K": 0.85, "600 K": 0.865}}, "dielectric_response": {"method": "Perturbation theory in r²SCAN+rVV10 by our DFT code, on a shifted 2×2×2 mesh, with the ions' part from the harmonic modes at Γ. One soft mode can dominate that part in a cell.", "known_error": "These weren't themselves checked against measurements. In 356 oxide cells both constants were a median 2% above those of a method in VASP, whose static constant erred by about 25% against measured oxides. That one was 1.6 to 1.8 times too high for five of nine films with much La or Zr, and only 0.4 to 0.6 of the four highest measured constants, those of Nb₂O₅, SrTa₂O₆, LaLuO₃ and a bismuth borate.", "electronic_dielectric_constant": 4.22, "static_dielectric_constant": 12.0, "mean_born_charges_e": {"O": -2.05, "Sn": 3.89, "Zn": 2.12}}, "run_times": ["r²SCAN+rVV10 relaxation, perturbation theory with a field and Allen–Feldman sums in our DFT code (98 atoms): 573 s on 16 vCPUs (AMD EPYC)."]}